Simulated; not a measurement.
{"material": "amorphous ZrSiO₄", "defect": "interstitial Ag", "method": "These results are calculated by density functional theory, in the hybrid HSE06 unless a key names another functional. The film is modelled by 6 periodic cells, with no surface, which were chosen from 8 for a low energy, a wide gap and few dangling bonds. First the learned potential PET-MAD-S 1.6 quenched them from the melt at about 70 K/ps, with springs to keep hot anions from pairing. r²SCAN then aged each by keeping whichever of over 100 local disturbances lowered it, and r²SCAN+rVV10 relaxed it to zero stress. Plain r²SCAN then relaxed its atoms once more. Each site is a random hollow of a cell. The film only relaxes about the defect, and isn't melted or annealed with it, so an impurity that was there during growth may be bonded otherwise. The search can move the defect by a bond or more, and to another place at each charge. Our plane-wave PAW DFT code relaxed each charge at fixed volume and spin, first in r²SCAN (500 eV) from distorted starts and from the neighbouring charges' structures, and then in HSE06 (450 eV) from the best of those, and at some sites also from the bond that two holes make in the cell with nothing added, at Γ. Spin–orbit coupling and zero-point motion are left out. Charged cells have Kumagai and Oba's correction, and vertical levels that of Gake et al., both in our own code, with the film's dielectric constants from perturbation theory in r²SCAN, at Γ in one to three of its cells. A carrier that is trapped away from the defect gets a point charge of its own, even in a neutral cell. Where such a neutral has one pair and no spin, the defect's point charge is shifted by the dipole of the ions' moves. With a distant carrier the correction is rough, and can be off by more than the error stated below.", "known_error": "In our tests, mostly on vacancies, H and main-group guests in oxides and nitrides, a site's thermodynamic level in HSE06 moved by 0.05 eV in VASP at the same structures (root mean square), by 0.2 in a cell four times as large, and by 0.2 with 60% more starts, which moved a mean of six sites by 0.1. Most hardly moved, and a few by 1 eV or more. Those starts moved HSE06's vertical levels by 0.4 eV, and formation energies in both HSE06 and r²SCAN by 0.2, apart from two sites in Si₃N₄. Where we compared them, HSE06's gaps of such cells lay from about 1.5 eV under measured ones (SiO₂ and AlN) to about 1 over (Nb₂O₅), so whether a level near an edge is in a real film's gap isn't settled.", "check_against_measurements": "In HSE06, eleven vertical levels in amorphous oxides were 0.9 eV from measured absorption, photoemission and detrapping energies (root mean square), which misses our bar of 0.6, though an absorption also has the attraction that these leave out. The error in a change was 1.2 eV, against 2.1 for predicting none. HSE06's thermodynamic levels in two silicate glasses failed against redox potentials in melts: under 80% of pairs were in order, and changes were worse than predicting none. A melt compensates each charge and these cells don't, and the errors follow the defect's charge, by about 1 eV for each unit.", "definitions": "A level is the Fermi level at which two relaxed charges are equal in energy, whatever barrier lies between them. A vertical level keeps the atoms of its first charge, and has no attraction between electron and hole. Each method's edges are its own highest filled and lowest empty levels of the same cell with nothing added. They can be tail states, and they and the film's own traps can lie on the miscoordinated atoms that a fast quench leaves. U is the level at which a charge gains an electron less that at which it loses one. It is given only at sites where every carrier is on or beside the defect, and the spin on the Ag changes in both steps with no bond between anions made or broken, so its mean needn't be the difference of the mean levels. A carrier counts as spread if under about half of it lies in a sphere of 15 atoms' volume. So small a cell can't hold a shallow, hydrogen-like state. A state with no unpaired electron is spin-restricted. Each method has its own state of each charge, which is the lowest that it found before any correction, except that one with a spread carrier has to be 0.7 eV lower to count, and one with a carrier trapped elsewhere 0.5 eV. Charges that weren't tried can be lower, as the film itself can trap further carriers. A bond is any contact within 0.45 Å of the covalent radii's sum that no third atom bridges at over 80°. But two cations, or two anions, that have two N or O neighbours in common count as bonded only if they share a filled orbital near the gap. Formation energies have the Fermi level at the method's own valence edge, and exchange atoms with fcc Ag. They leave out what the glass itself gained, where undoing the defect shows a gain. If the Ag held all the change, its formal valence would be the charge. An atom's spin or share is that in its Voronoi cell. Where a state lists contacts between the film's cations, two that have an N or O neighbour in common appear only if they share a filled orbital near the gap. A real bond can be missing from that list.", "charges_tried": ["+3", "+2", "+1", "0", "−1"], "site": "6 of 6", "place_angstrom": [8.58, 1.03, 1.52], "the_host_cells_atoms_by_number_of_bonds_in_r2scan": {"O": {"2": 35, "3": 34, "4": 3}, "Si": {"4": 18}, "Zr": {"5": 2, "6": 10, "7": 6}}, "structure_before_relaxing_made_from_the_r2scan_host": {"lattice_angstrom": [[11.493, 0.127, -0.229], [0.129, 11.53, 0.532], [-0.223, 0.533, 11.874]], "positions_angstrom": {"O1": [0.69, 11.19, 5.48], "O2": [3.76, 3.92, 1.26], "O3": [10.2, 10.14, 3.83], "O4": [6.95, 8.45, 7.84], "O5": [6.27, 6.02, 8.61], "O6": [3.19, 11.39, 8.85], "O7": [3.93, 5.15, 7.48], "O8": [8.71, 8.94, 1.39], "O9": [8.44, 11.08, 5.5], "O10": [2.68, 10.1, 6.4], "O11": [10.08, 3.16, 7.82], "O12": [5.23, 7.72, 4.8], "O13": [10.98, 7.57, 9.25], "O14": [10.46, 5.07, 10.06], "O15": [11.54, 8.64, 5.4], "O16": [4.95, 1.86, 7.53], "O17": [3.82, 9.1, 10.24], "O18": [7.54, 11.36, 7.92], "O19": [10.24, 3.72, 0.63], "O20": [3.02, 7.05, 5.9], "O21": [3.48, 1.28, 5.2], "O22": [6.88, 4.84, 4.14], "O23": [6.75, 7.47, 2.42], "O24": [1.28, 9.05, 11.17], "O25": [6.57, 9.98, 9.75], "O26": [8.97, 4.36, 5.8], "O27": [11.13, 8.78, 13.45], "O28": [5.29, 3.03, 3.14], "O29": [2.55, 6.64, 0.9], "O30": [4.29, 5.33, 4.16], "O31": [8.18, 4.93, 10.75], "O32": [4.55, 6.66, 10.72], "O33": [1.39, 9.73, 3.57], "O34": [9.21, 3.63, 3.26], "O35": [4.28, 10.37, 4.34], "O36": [6.21, 10.03, 1.52], "O37": [0.1, 1.9, 9.8], "O38": [2.37, 0.59, 2.05], "O39": [9.17, 9.41, 8.63], "O40": [11.55, 9.71, 7.76], "O41": [2.96, 7.49, 3.36], "O42": [4.43, 7.83, 7.79], "O43": [8.82, 8.46, 5.57], "O44": [0.95, 11.07, 9.72], "O45": [5.23, 10.45, 7.42], "O46": [7.61, 9.39, 3.67], "O47": [5.19, 3.4, 5.66], "O48": [7.07, 6.38, 6.16], "O49": [8.57, 1.82, 6.14], "O50": [11.35, 6.31, 6.96], "O51": [7.18, 7.32, 10.57], "O52": [2.22, 6.84, 8.62], "O53": [2.78, 11.99, 0.08], "O54": [0.15, 0.36, 0.32], "O55": [9.56, 6.41, 0.81], "O56": [5.38, 3.83, 9.91], "O57": [4.55, 0.02, 10.54], "O58": [10.07, 11.45, 10.59], "O59": [1.4, 2.62, 0.62], "O60": [7.43, 3.57, 7.74], "O61": [6.29, 3.94, 0.83], "O62": [5.07, 1.53, 1.05], "O63": [3.18, 9.65, 1.08], "O64": [9.4, 2.46, 10.74], "O65": [1.08, 3.78, 8.33], "O66": [8.83, 6.71, 8.18], "O67": [0.55, 1.43, 7.18], "O68": [9.76, 8.74, 11.14], "O69": [8.99, 6.11, 3.79], "O70": [1.56, 5.66, 10.85], "O71": [0.67, 4.98, 2.42], "O72": [6.17, 1.0, 5.34], "Si73": [4.84, 1.78, 5.86], "Si74": [0.12, 2.5, 8.3], "Si75": [5.39, 4.18, 4.24], "Si76": [7.24, 8.97, 2.07], "Si77": [8.52, 4.61, 4.3], "Si78": [9.54, 4.05, 10.99], "Si79": [10.55, 1.3, 10.58], "Si80": [7.65, 9.83, 8.53], "Si81": [5.1, 3.08, 1.51], "Si82": [3.36, 6.64, 7.47], "Si83": [7.32, 6.81, 7.65], "Si84": [8.76, 3.23, 6.93], "Si85": [0.22, 9.81, 4.7], "Si86": [9.93, 8.02, 0.87], "Si87": [7.61, 0.58, 5.95], "Si88": [3.86, 6.85, 4.49], "Si89": [8.87, 9.81, 4.64], "Si90": [1.6, 1.04, 0.66], "Zr91": [2.65, 11.39, 4.5], "Zr92": [10.99, 9.79, 9.79], "Zr93": [1.9, 8.35, 1.93], "Zr94": [1.38, 11.11, 7.67], "Zr95": [9.2, 6.89, 10.25], "Zr96": [5.49, 4.02, 8.0], "Zr97": [1.93, 4.5, 0.93], "Zr98": [0.52, 5.55, 8.96], "Zr99": [2.58, 10.75, 10.82], "Zr100": [4.62, 11.22, 1.19], "Zr101": [10.51, 8.03, 7.04], "Zr102": [10.24, 4.96, 2.11], "Zr103": [5.49, 8.12, 9.6], "Zr104": [6.39, 4.79, -0.94], "Zr105": [2.58, 7.43, 10.82], "Zr106": [4.42, 9.31, 6.1], "Zr107": [7.33, 7.28, 4.37], "Zr108": [5.13, 11.56, 9.09], "Ag109": [8.58, 1.03, 1.52]}}, "gap_in_hse06_ev": 5.68, "gap_in_r2scan_ev": 4.44, "levels": [{"charges": "+3/+2", "above_valence_edge_in_hse06_ev": null, "below_conduction_edge_in_hse06_ev": null, "notes_on_hse06": ["Here there is no value, as our model of point charges can't reliably place the carriers of charge +3."]}, {"charges": "+2/+1", "above_valence_edge_in_hse06_ev": 0.64, "below_conduction_edge_in_hse06_ev": 5.04, "above_valence_edge_in_r2scan_ev": -0.11, "notes_on_hse06": ["Here a carrier lies mainly on the film's atoms beyond the defect's first neighbours at charge +2, in a trap that the film has anyway or that the defect made."]}, {"charges": "+1/0", "above_valence_edge_in_hse06_ev": 4.1, "below_conduction_edge_in_hse06_ev": 1.58, "above_valence_edge_in_r2scan_ev": 3.23}, {"charges": "0/−1", "above_valence_edge_in_hse06_ev": 4.18, "below_conduction_edge_in_hse06_ev": 1.5, "above_valence_edge_in_r2scan_ev": 3.3}, {"charges": "+3/+1", "above_valence_edge_in_hse06_ev": null, "below_conduction_edge_in_hse06_ev": null, "notes_on_hse06": ["Here there is no value, as our model of point charges can't reliably place the carriers of charge +3."]}], "vertical_levels": [{"from_charge": "+1", "to_charge": "0", "above_valence_edge_in_hse06_ev": 5.6, "below_conduction_edge_in_hse06_ev": 0.07}, {"from_charge": "0", "to_charge": "+1", "above_valence_edge_in_hse06_ev": 2.38, "below_conduction_edge_in_hse06_ev": 3.3}, {"from_charge": "0", "to_charge": "−1", "above_valence_edge_in_hse06_ev": 5.3, "below_conduction_edge_in_hse06_ev": 0.38}, {"from_charge": "−1", "to_charge": "0", "above_valence_edge_in_hse06_ev": 1.21, "below_conduction_edge_in_hse06_ev": 4.46}], "u_by_charge_in_hse06_ev": {"0": 0.08}, "gained_by_the_glass_itself_in_hse06_ev": 0.84, "gained_by_the_glass_itself_in_r2scan_ev": 0.9, "states_in_hse06": [{"charge": "+3", "unpaired_electrons": 0, "carriers": "some trapped elsewhere in the film", "lowest_of_the_charges_tried_at_fermi_levels": "unknown, as one charge has no reliable energy", "bonds_of_the_added_Ag": "O at 2.39, O at 2.48, O at 2.49 Å", "new_bonds_between_anions": ["O10–O45 at 1.44 Å"], "trapped_pairs": [{"what": "two holes, in a new bond", "mainly_on": [{"atom": "O10", "from_the_added_atom_angstrom": 7.9, "bonds": "O at 1.44, Zr at 2.34, Zr at 2.38, Zr at 2.51 Å"}, {"atom": "O45", "from_the_added_atom_angstrom": 6.9, "bonds": "O at 1.44, Zr at 2.18, Zr at 2.20 Å"}]}], "other_minima": [{"uncorrected_energy_over_this_in_hse06_ev": 0.22, "unpaired_electrons": 0}, {"uncorrected_energy_over_this_in_hse06_ev": 1.5, "unpaired_electrons": 0, "carriers": "on or beside the defect"}], "unpaired_electrons_tried_in_either_method": [0, 2], "starts": {"HSE06": 4, "r²SCAN": 34}, "largest_force_ev_per_angstrom": 0.025, "relaxed_positions_of_atoms_that_moved_over_0.15_angstrom": {"O1": [1.21, 10.91, 5.7], "O2": [4.39, 4.14, 0.62], "O3": [10.52, 10.26, 4.0], "O4": [6.78, 8.59, 7.65], "O5": [6.4, 5.91, 7.6], "O6": [3.07, 11.54, 9.04], "O7": [3.81, 4.99, 7.81], "O8": [8.73, 9.11, 1.09], "O9": [8.2, 11.24, 4.86], "O10": [3.36, 10.17, 6.8], "O11": [9.81, 2.46, 8.09], "O12": [4.32, 7.58, 4.72], "O13": [10.88, 7.42, 9.05], "O14": [10.4, 5.09, 10.21], "O15": [11.85, 8.54, 5.46], "O17": [3.69, 9.13, 10.11], "O18": [7.59, 11.17, 7.48], "O19": [10.04, 3.94, 1.01], "O20": [2.5, 6.33, 5.99], "O22": [6.5, 5.16, 3.94], "O23": [6.76, 7.61, 2.15], "O25": [6.37, 10.11, 9.48], "O26": [9.35, 4.23, 6.22], "O27": [11.14, 8.98, 13.36], "O28": [5.13, 3.12, 2.99], "O29": [2.85, 6.67, 0.78], "O30": [3.8, 5.14, 3.94], "O31": [8.17, 5.13, 10.9], "O32": [4.47, 6.69, 10.44], "O33": [1.66, 9.7, 3.6], "O34": [11.24, 4.47, 4.33], "O35": [4.67, 10.27, 4.5], "O36": [6.41, 10.28, 1.77], "O37": [0.13, 1.9, 10.04], "O38": [2.77, 0.45, 2.12], "O39": [8.97, 9.36, 9.05], "O40": [11.46, 9.73, 7.94], "O41": [2.1, 7.07, 3.43], "O42": [4.29, 7.64, 7.55], "O43": [9.18, 9.08, 6.0], "O44": [0.89, 10.98, 9.89], "O45": [4.65, 10.34, 7.42], "O46": [8.15, 9.03, 3.58], "O47": [5.11, 3.51, 5.56], "O48": [6.93, 7.46, 5.52], "O49": [8.67, 1.73, 5.84], "O50": [11.14, 6.07, 6.68], "O51": [6.97, 7.21, 10.16], "O52": [2.04, 6.8, 8.59], "O54": [0.29, 0.57, 0.64], "O55": [9.42, 6.7, 1.97], "O56": [5.7, 4.06, 9.85], "O58": [10.2, 11.45, 11.02], "O59": [1.88, 2.67, 1.0], "O60": [7.34, 3.2, 7.56], "O61": [6.79, 3.65, 0.87], "O62": [5.27, 1.5, 0.96], "O64": [9.46, 2.57, 11.15], "O65": [0.61, 3.73, 8.3], "O66": [8.78, 6.94, 7.72], "O67": [0.53, 1.28, 7.38], "O68": [9.79, 8.12, 11.31], "O69": [9.45, 6.18, 4.52], "O71": [0.84, 5.26, 1.92], "Si74": [-0.08, 2.29, 8.48], "Si75": [5.16, 4.29, 4.09], "Si76": [7.43, 9.09, 2.05], "Si77": [10.39, 5.2, 5.49], "Si78": [9.5, 4.24, 11.33], "Si79": [10.65, 1.37, 10.92], "Si81": [5.37, 3.06, 1.39], "Si82": [3.17, 6.4, 7.45], "Si83": [7.32, 7.07, 7.05], "Si84": [8.78, 2.92, 6.94], "Si85": [0.52, 9.71, 4.76], "Si86": [9.9, 7.97, 1.04], "Si87": [7.61, 0.57, 5.59], "Si88": [3.12, 6.51, 4.51], "Si89": [9.07, 9.91, 4.63], "Si90": [1.84, 1.07, 0.87], "Zr91": [3.0, 11.27, 4.58], "Zr92": [10.89, 9.79, 10.0], "Zr94": [1.42, 11.06, 7.85], "Zr95": [9.0, 6.86, 9.9], "Zr97": [2.33, 4.57, 0.83], "Zr98": [0.45, 5.48, 9.07], "Zr99": [2.55, 10.73, 10.97], "Zr101": [10.63, 8.1, 6.97], "Zr102": [10.67, 5.1, 2.51], "Zr103": [5.31, 8.15, 9.33], "Zr104": [6.25, 4.85, -0.73], "Zr106": [5.08, 8.89, 5.86], "Zr107": [7.66, 6.73, 3.71], "Zr108": [4.97, 11.67, 9.15], "Ag109": [7.69, 1.38, 0.41]}}, {"charge": "+2", "unpaired_electrons": 1, "carriers": "some trapped elsewhere in the film", "lowest_of_the_charges_tried_at_fermi_levels": "unknown, as one charge has no reliable energy", "formation_energy_in_r2scan_ev": -1.31, "correction_included_in_hse06_ev": 0.97, "bonds_of_the_added_Ag": "O at 2.33, O at 2.53 Å", "atoms_with_most_spin": [{"atom": "O15", "spin": 0.82, "from_the_added_atom_angstrom": 7.0, "bonds": "Si at 1.70, Zr at 2.22 Å"}], "other_minima": [{"uncorrected_energy_over_this_in_hse06_ev": 2.01, "unpaired_electrons": 1}], "unpaired_electrons_tried_in_either_method": [1], "starts": {"HSE06": 3, "r²SCAN": 32}, "largest_force_ev_per_angstrom": 0.025, "relaxed_positions_of_atoms_that_moved_over_0.15_angstrom": {"O2": [4.45, 4.15, 0.66], "O5": [6.25, 6.03, 8.25], "O7": [3.79, 5.0, 7.68], "O9": [8.04, 11.24, 4.85], "O11": [9.72, 2.56, 7.69], "O12": [5.01, 7.36, 4.78], "O13": [10.96, 7.35, 9.16], "O14": [10.46, 5.12, 10.6], "O15": [11.74, 8.8, 5.55], "O18": [7.66, 11.27, 7.5], "O19": [9.91, 3.69, 1.2], "O20": [2.78, 6.77, 5.95], "O21": [3.25, 1.14, 5.39], "O22": [6.36, 4.8, 3.97], "O23": [6.72, 7.37, 2.14], "O25": [6.65, 10.05, 9.58], "O26": [9.13, 4.36, 5.83], "O28": [4.81, 2.94, 2.99], "O29": [2.85, 6.77, 0.77], "O30": [3.73, 5.14, 3.95], "O31": [8.12, 5.01, 11.02], "O32": [4.55, 6.65, 10.54], "O34": [11.07, 4.72, 4.11], "O36": [6.27, 10.03, 1.74], "O37": [-0.01, 2.12, 9.81], "O38": [2.61, 0.5, 2.06], "O41": [2.69, 7.47, 3.44], "O42": [4.27, 7.7, 7.77], "O43": [9.01, 9.11, 6.07], "O46": [7.73, 8.91, 3.77], "O47": [4.81, 3.36, 5.59], "O48": [7.49, 6.68, 5.93], "O49": [8.3, 1.92, 5.57], "O50": [10.59, 6.56, 6.06], "O52": [2.01, 6.72, 8.61], "O54": [0.3, 0.68, 0.43], "O56": [5.62, 3.96, 10.02], "O58": [10.21, 11.56, 10.83], "O59": [1.91, 2.73, 0.88], "O60": [7.26, 3.49, 7.42], "O61": [6.76, 3.6, 1.13], "O62": [5.16, 1.45, 0.93], "O64": [9.43, 2.57, 11.06], "O65": [0.33, 4.02, 8.12], "O70": [1.75, 5.57, 10.91], "O71": [0.91, 5.33, 1.96], "O72": [5.88, 0.98, 5.28], "Si73": [4.62, 1.76, 5.94], "Si74": [-0.18, 2.48, 8.23], "Si75": [4.93, 4.07, 4.13], "Si77": [10.0, 5.46, 5.05], "Si78": [9.42, 4.12, 11.47], "Si79": [10.63, 1.49, 10.74], "Si80": [7.69, 9.86, 8.33], "Si81": [5.29, 2.96, 1.43], "Si82": [3.2, 6.47, 7.5], "Si83": [7.41, 6.84, 7.49], "Si84": [8.61, 3.1, 6.67], "Si87": [7.4, 0.58, 5.56], "Si88": [3.55, 6.67, 4.5], "Si90": [1.85, 1.13, 0.74], "Zr92": [10.98, 9.97, 9.87], "Zr95": [9.09, 6.86, 10.37], "Zr97": [2.41, 4.63, 0.93], "Zr98": [0.46, 5.47, 9.39], "Zr101": [10.38, 8.18, 7.2], "Zr102": [10.58, 5.23, 2.26], "Zr103": [5.53, 8.08, 9.46], "Zr104": [6.27, 4.8, -0.58], "Zr105": [2.66, 7.52, 10.68], "Zr106": [4.37, 9.17, 6.12], "Zr107": [7.02, 6.66, 4.01], "Ag109": [8.15, 2.99, 2.88]}}, {"charge": "+1", "unpaired_electrons": 0, "carriers": "on or beside the defect", "lowest_of_the_charges_tried_at_fermi_levels": "unknown, as one charge has no reliable energy", "formation_energy_in_r2scan_ev": -1.42, "correction_included_in_hse06_ev": 0.36, "bonds_of_the_added_Ag": "O at 2.33, O at 2.52 Å", "unpaired_electrons_tried_in_either_method": [0, 2], "starts": {"HSE06": 2, "r²SCAN": 31}, "largest_force_ev_per_angstrom": 0.02, "relaxed_positions_of_atoms_that_moved_over_0.15_angstrom": {"O2": [4.42, 4.14, 0.67], "O5": [6.19, 6.02, 8.27], "O7": [3.76, 4.99, 7.67], "O9": [7.97, 11.22, 4.84], "O11": [9.69, 2.6, 7.71], "O12": [5.05, 7.36, 4.79], "O13": [10.95, 7.39, 9.12], "O14": [10.45, 5.14, 10.61], "O18": [7.61, 11.23, 7.52], "O19": [9.93, 3.72, 1.23], "O20": [2.81, 6.77, 5.93], "O21": [3.21, 1.15, 5.41], "O22": [6.39, 4.79, 3.98], "O23": [6.74, 7.35, 2.16], "O25": [6.65, 10.01, 9.59], "O26": [9.1, 4.24, 5.68], "O28": [4.84, 2.93, 3.0], "O29": [2.82, 6.77, 0.74], "O30": [3.76, 5.13, 3.97], "O31": [8.12, 5.01, 11.06], "O32": [4.52, 6.64, 10.54], "O34": [11.13, 4.75, 4.14], "O36": [6.26, 10.0, 1.74], "O37": [-0.03, 2.14, 9.81], "O38": [2.58, 0.52, 2.06], "O40": [11.62, 9.81, 7.86], "O41": [2.75, 7.46, 3.41], "O42": [4.26, 7.69, 7.77], "O43": [8.99, 9.12, 6.04], "O44": [0.95, 11.24, 9.77], "O45": [5.17, 10.26, 7.47], "O46": [7.76, 8.9, 3.75], "O47": [4.82, 3.34, 5.6], "O48": [7.51, 6.62, 5.98], "O49": [8.26, 1.86, 5.62], "O50": [10.55, 6.39, 6.26], "O51": [7.05, 7.22, 10.59], "O52": [2.0, 6.73, 8.58], "O54": [0.31, 0.66, 0.41], "O55": [9.59, 6.49, 0.94], "O56": [5.6, 3.95, 10.03], "O58": [10.18, 11.58, 10.81], "O59": [1.89, 2.74, 0.85], "O60": [7.24, 3.53, 7.41], "O61": [6.74, 3.61, 1.13], "O62": [5.16, 1.45, 0.94], "O64": [9.43, 2.58, 11.1], "O65": [0.33, 4.02, 8.1], "O66": [8.75, 6.58, 8.38], "O70": [1.71, 5.59, 10.87], "O71": [0.93, 5.33, 1.97], "O72": [5.83, 0.94, 5.3], "Si73": [4.59, 1.75, 5.95], "Si74": [-0.2, 2.5, 8.23], "Si75": [4.97, 4.06, 4.14], "Si77": [10.02, 5.42, 5.1], "Si78": [9.43, 4.14, 11.49], "Si79": [10.61, 1.49, 10.73], "Si80": [7.7, 9.82, 8.34], "Si81": [5.29, 2.96, 1.43], "Si82": [3.2, 6.47, 7.49], "Si84": [8.58, 3.08, 6.65], "Si87": [7.35, 0.53, 5.58], "Si88": [3.59, 6.66, 4.49], "Si90": [1.84, 1.13, 0.73], "Zr92": [10.97, 9.98, 9.84], "Zr95": [9.08, 6.87, 10.36], "Zr97": [2.39, 4.63, 0.88], "Zr98": [0.41, 5.51, 9.33], "Zr101": [10.51, 8.25, 7.02], "Zr102": [10.61, 5.27, 2.29], "Zr103": [5.52, 8.06, 9.46], "Zr104": [6.26, 4.8, -0.58], "Zr105": [2.63, 7.54, 10.66], "Zr106": [4.35, 9.16, 6.11], "Zr107": [7.06, 6.66, 4.05], "Ag109": [8.15, 3.13, 2.92]}}, {"charge": "0", "unpaired_electrons": 1, "carriers": "on or beside the defect", "lowest_of_the_charges_tried_at_fermi_levels": "unknown, as one charge has no reliable energy", "formation_energy_in_r2scan_ev": 1.81, "bonds_of_the_added_Ag": "O at 2.55, Zr at 3.11 Å", "atoms_with_most_spin": [{"atom": "Ag109", "spin": 0.5}, {"atom": "Zr108", "spin": 0.2, "from_the_added_atom_angstrom": 3.1, "bonds": "O at 1.98, O at 2.01, O at 2.07, O at 2.17, O at 2.23, Ag at 3.11 Å"}], "other_minima": [{"uncorrected_energy_over_this_in_hse06_ev": 1.64, "unpaired_electrons": 1}], "unpaired_electrons_tried_in_either_method": [1], "starts": {"HSE06": 2, "r²SCAN": 33}, "largest_force_ev_per_angstrom": 0.031, "relaxed_positions_of_atoms_that_moved_over_0.15_angstrom": {"O2": [4.34, 4.1, 0.62], "O4": [6.93, 8.47, 7.67], "O5": [6.31, 5.95, 7.84], "O7": [3.81, 5.0, 7.75], "O8": [8.71, 9.03, 1.18], "O9": [8.05, 11.14, 4.89], "O11": [9.78, 2.4, 7.94], "O12": [4.75, 7.67, 4.91], "O13": [10.95, 7.4, 9.05], "O14": [10.44, 5.09, 10.24], "O15": [11.74, 8.63, 5.43], "O18": [7.8, 11.15, 7.54], "O19": [10.18, 3.87, 1.0], "O20": [2.67, 6.49, 5.92], "O22": [6.7, 4.9, 3.85], "O23": [6.79, 7.39, 2.11], "O26": [9.43, 4.19, 6.08], "O27": [11.17, 8.95, 13.36], "O28": [5.05, 3.06, 2.96], "O29": [2.84, 6.7, 0.72], "O30": [4.05, 5.26, 3.98], "O31": [8.2, 5.1, 10.96], "O32": [4.52, 6.68, 10.44], "O34": [11.43, 4.36, 4.32], "O36": [6.27, 10.05, 1.78], "O38": [2.58, 0.56, 2.08], "O39": [9.1, 9.26, 8.94], "O41": [2.57, 7.3, 3.42], "O42": [4.24, 7.72, 7.66], "O43": [9.12, 9.02, 6.02], "O45": [5.21, 10.38, 7.59], "O46": [7.97, 8.87, 3.65], "O48": [7.42, 6.9, 5.59], "O49": [8.51, 1.76, 5.73], "O50": [11.16, 6.1, 6.58], "O51": [7.04, 7.19, 10.28], "O52": [2.04, 6.77, 8.55], "O54": [0.24, 0.6, 0.54], "O55": [9.5, 6.59, 1.85], "O56": [5.71, 4.02, 9.89], "O57": [4.54, -0.12, 10.62], "O58": [10.17, 11.46, 10.91], "O59": [1.78, 2.72, 0.83], "O60": [7.38, 3.35, 7.49], "O61": [6.73, 3.68, 0.89], "O62": [5.16, 1.47, 0.93], "O64": [9.44, 2.58, 11.03], "O65": [0.52, 3.77, 8.21], "O66": [8.83, 6.75, 7.89], "O68": [9.84, 8.2, 11.29], "O69": [9.68, 6.02, 4.27], "O71": [0.97, 5.35, 2.04], "O72": [6.01, 0.96, 5.37], "Si74": [-0.1, 2.29, 8.37], "Si75": [5.27, 4.21, 4.07], "Si77": [10.53, 5.14, 5.41], "Si78": [9.53, 4.2, 11.34], "Si79": [10.61, 1.38, 10.82], "Si81": [5.34, 3.01, 1.36], "Si82": [3.22, 6.45, 7.44], "Si83": [7.39, 6.92, 7.17], "Si84": [8.76, 2.94, 6.81], "Si86": [9.92, 7.95, 1.04], "Si87": [7.53, 0.5, 5.63], "Si88": [3.53, 6.7, 4.54], "Si90": [1.78, 1.12, 0.76], "Zr92": [10.95, 9.79, 9.94], "Zr95": [9.05, 6.84, 9.96], "Zr97": [2.35, 4.61, 0.8], "Zr98": [0.46, 5.49, 9.08], "Zr102": [10.77, 5.05, 2.52], "Zr103": [5.43, 8.15, 9.32], "Zr104": [6.29, 4.85, -0.69], "Zr105": [2.61, 7.48, 10.64], "Zr107": [7.75, 6.54, 3.7], "Ag109": [7.54, 1.15, -1.93]}}, {"charge": "−1", "unpaired_electrons": 0, "carriers": "on or beside the defect", "lowest_of_the_charges_tried_at_fermi_levels": "unknown, as one charge has no reliable energy", "formation_energy_in_r2scan_ev": 5.1, "correction_included_in_hse06_ev": -0.13, "bonds_of_the_added_Ag": "O at 2.22, Si at 2.37, Zr at 3.12 Å", "other_minima": [{"uncorrected_energy_over_this_in_hse06_ev": 0.07, "unpaired_electrons": 0}], "unpaired_electrons_tried_in_either_method": [0], "starts": {"HSE06": 2, "r²SCAN": 36}, "largest_force_ev_per_angstrom": 0.017, "relaxed_positions_of_atoms_that_moved_over_0.15_angstrom": {"O2": [4.67, 4.02, 0.56], "O4": [6.91, 8.49, 7.64], "O5": [6.28, 6.07, 8.13], "O7": [3.85, 5.07, 7.72], "O8": [8.93, 9.03, 1.31], "O9": [8.12, 11.26, 4.87], "O11": [9.86, 2.62, 7.89], "O12": [4.32, 7.71, 4.69], "O13": [10.93, 7.5, 9.02], "O15": [11.76, 8.66, 5.47], "O18": [7.76, 11.25, 7.54], "O19": [10.2, 3.86, 0.82], "O20": [2.48, 6.5, 6.02], "O22": [6.32, 4.98, 3.87], "O23": [7.18, 7.2, 2.14], "O24": [1.35, 8.97, 11.0], "O25": [6.53, 10.01, 9.51], "O26": [9.48, 4.31, 5.98], "O27": [11.42, 9.43, 13.02], "O28": [4.74, 3.06, 2.98], "O29": [2.8, 6.64, 0.8], "O30": [3.68, 5.18, 4.05], "O31": [8.14, 5.08, 10.91], "O32": [4.57, 6.58, 10.46], "O34": [11.46, 4.86, 4.35], "O35": [4.28, 10.53, 4.26], "O36": [6.42, 9.82, 1.67], "O38": [2.14, 0.83, 2.23], "O39": [9.03, 9.28, 8.98], "O40": [11.39, 9.78, 7.83], "O41": [2.06, 7.11, 3.45], "O42": [4.27, 7.76, 7.57], "O43": [9.05, 9.2, 6.11], "O46": [7.93, 8.92, 3.74], "O47": [4.97, 3.47, 5.58], "O48": [7.07, 6.75, 5.68], "O49": [8.55, 1.84, 5.76], "O50": [11.28, 6.09, 6.83], "O51": [7.06, 7.25, 10.38], "O53": [2.76, 11.68, 0.27], "O54": [0.14, 0.68, 0.45], "O55": [10.31, 6.81, 1.89], "O56": [5.7, 3.93, 9.86], "O58": [10.16, 11.45, 10.79], "O59": [2.02, 2.6, 0.3], "O60": [7.4, 3.55, 7.39], "O61": [8.91, 4.78, 3.15], "O62": [5.1, 1.31, 1.07], "O63": [3.44, 9.44, 1.1], "O64": [9.42, 2.59, 10.84], "O65": [0.72, 3.78, 8.29], "O66": [8.79, 6.76, 7.87], "O68": [9.91, 8.26, 11.27], "O69": [9.65, 6.72, 5.02], "O71": [1.22, 4.59, 2.1], "Si74": [-0.03, 2.35, 8.33], "Si75": [4.96, 4.22, 4.09], "Si76": [7.55, 8.77, 2.12], "Si77": [10.53, 5.44, 5.51], "Si78": [9.51, 4.18, 11.18], "Si80": [7.67, 9.83, 8.34], "Si81": [5.45, 2.84, 1.49], "Si82": [3.21, 6.51, 7.45], "Si83": [7.32, 6.92, 7.21], "Si84": [8.81, 3.09, 6.76], "Si86": [10.24, 8.13, 0.99], "Si87": [7.56, 0.6, 5.61], "Si88": [3.14, 6.63, 4.53], "Zr95": [9.05, 6.92, 9.95], "Zr97": [2.51, 4.44, 0.75], "Zr100": [4.87, 10.94, 1.13], "Zr102": [10.83, 4.99, 2.44], "Zr103": [5.48, 8.06, 9.31], "Zr104": [6.26, 4.77, -0.75], "Zr106": [4.4, 9.34, 5.88], "Zr107": [7.85, 6.28, 3.86], "Ag109": [7.69, 3.56, 1.74]}}]}